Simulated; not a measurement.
{"formula": "Sr3In4Sn4", "space_group": "Immm", "property": "Bader charges", "method": {"name": "r²SCAN, with Bader's analysis of the density", "program": "our DFT code", "known_error": "In our tests on over 100 crystals, our DFT code's and VASP's mean charges of an element differed by 0.01 e in the median, and by about 0.3 e at most, in perchlorates, where our DFT code's match a calculation with all the electrons."}, "notes": ["Sites are numbered by element in the order of the structure's list, and are given only where an element's atoms differ by 0.05 e or more.", "A Bader charge is not an oxidation state: in a salt it's usually smaller, and in an alloy it also counts how the atoms share the space.", "Our own script averages the atoms' charges, and gives any maximum of the density on a bond between two like atoms of a non-metal or metalloid to those atoms.", "Electrons between the atoms, as in an electride, count as an atom's unless the density has a maximum there.", "The values leave out spin–orbit coupling.", "The remaining notes are on the crystal's structure and ground state.", "r²SCAN puts grey tin, the reference for Sn, about 0.1 eV per atom too far below white tin, the metal (against the real difference in Mehl et al., arXiv:2010.07168). So a metal's formation energy can be about 0.1 eV too high for each Sn atom, as our fit to measured intermetallics also finds, with a wide scatter. That changes its energy above the hull only where elemental Sn is a competing phase."], "structure": {"cell": {"a": 5.13, "b": 8.057, "c": 16.453}, "sites": [["Sr", "2a", 0, 0, 0], ["Sr", "4j", 0.5, 0, 0.377], ["In", "8l", 0, 0.299, 0.3276], ["Sn", "4h", 0, 0.185, 0.5], ["Sn", "4i", 0, 0, 0.2127]], "relaxed_in": "r²SCAN", "starting_structure": "a calculated one from the Alexandria database"}, "values": {"mean_charges_e": {"Sr": 1.38, "In": -0.15, "Sn": -0.88}, "charges_of_unlike_sites_e": {"Sn1": -1.12, "Sn2": -0.65}, "mean_basin_volumes_Å3": {"Sr": 22.2, "In": 29.7, "Sn": 38.7}}, "ground_state": {"method": "r²SCAN", "program": "our DFT code", "energy_above_hull_meV_per_atom": 60, "magnetic_order": "none"}, "run_times": {"this_property": ["Our DFT code, r²SCAN single point with Bader charges (11 atoms, 320 k-points): 16 s on 16 vCPUs (AMD EPYC)."]}}